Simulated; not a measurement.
{"formula": "NpIr2P2", "space_group": "P4/nmm", "property": "Bader charges", "method": {"name": "r²SCAN, with Bader's analysis of the density", "program": "our DFT code", "known_error": "In our tests on over 100 crystals, our DFT code's and VASP's mean charges of an element differed by 0.01 e in the median, and by about 0.3 e at most, in perchlorates, where our DFT code's match a calculation with all the electrons."}, "notes": ["Sites are numbered by element in the order of the structure's list, and are given only where an element's atoms differ by 0.05 e or more.", "A Bader charge is not an oxidation state: in a salt it's usually smaller, and in an alloy it also counts how the atoms share the space.", "Our own script averages the atoms' charges, and gives any maximum of the density on a bond between two like atoms of a non-metal or metalloid to those atoms.", "Electrons between the atoms, as in an electride, count as an atom's unless the density has a maximum there.", "The values leave out spin–orbit coupling.", "The remaining notes are on the crystal's structure and ground state.", "A partly filled 5f shell has several states in r²SCAN, and a calculation can end in one that is up to 0.1 eV per atom above the lowest, with another gap and another ranking of the magnetic orders. In our tests, r²SCAN's volumes for metals with moments on uranium, plutonium or americium ran from 6% too small to 15% too large.", "The ground state's moments on neptunium are the spins alone, without the orbital moments that spin–orbit coupling brings. The real moments on neptunium, and their order, may be quite different, and in many such metals they vanish.", "DFT can miss strong correlation in the 5f bands of neptunium, so the real states at the Fermi level may be quite different.", "r²SCAN can give a metal moments that are too large, or that the real one lacks, and can choose the wrong order."], "structure": {"origin_choice": 2, "cell": {"a": 4.13, "c": 9.572}, "sites": [["Np", "2c", 0.25, 0.25, 0.2572], ["Ir", "2a", 0.75, 0.25, 0], ["Ir", "2c", 0.25, 0.25, 0.6137], ["P", "2b", 0.75, 0.25, 0.5], ["P", "2c", 0.25, 0.25, 0.8595]], "relaxed_in": "r²SCAN", "starting_structure": "a calculated one from the Alexandria database"}, "values": {"mean_charges_e": {"Np": 1.62, "Ir": -0.61, "P": -0.2}, "charges_of_unlike_sites_e": {"Ir1": -0.51, "Ir2": -0.71, "P1": -0.13, "P2": -0.27}, "mean_basin_volumes_Å3": {"Np": 18.8, "Ir": 17.8, "P": 13.6}}, "ground_state": {"method": "r²SCAN", "program": "our DFT code", "energy_above_hull_meV_per_atom": 0, "magnetic_order": "antiferromagnetic"}, "run_times": {"this_property": ["Our DFT code, r²SCAN single point with Bader charges (20 atoms, 280 k-points, spin-polarised): 91 s on 16 vCPUs (Intel Xeon)."]}}